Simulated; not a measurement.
{"material": "amorphous In₉₀Sn₅W₅ oxide", "family": "amorphous oxide semiconductors", "design": {"base": "In", "second": "Sn", "second_percent": 5, "third": "W", "third_percent": 5, "fourth": null, "fourth_percent": 0}, "nominal_atomic_percent": {"In": 34.62, "O": 61.54, "Sn": 1.92, "W": 1.92}, "method": "One cell of this glass, which learned potentials quenched from the melt and DFT then relaxed. One cell's values scatter about the glass's. Springs kept the hot anions from pairing. So fast a quench leaves more disorder than a real glass has, and the composition may really crystallise or unmix. VASP then calculated the cells in r²SCAN+rVV10 at one k-point, without spin. A cell counts as relaxed if no force is over 0.15 eV/Å. A learned potential proposes how the ions follow a strain or a field, and directions in which it slides are pinned. That can leave one cell's modulus a fifth too high. The moduli are Voigt's averages, an upper bound. Neighbours are counted within 1.32 times the cation's usual distance to its three nearest anions, and their means are over the cations. The mean bond length averages each kind of bond's median. The formation energy is from the elements' crystals and molecules, whose runs had their own cutoff and k-meshes, with no correction. The electrons' responses are plain r²SCAN's. ε∞ is from our DFT code, by perturbation theory on a 3×3×3 mesh, with the cells as VASP had relaxed them. The ions' part of κ is VASP's, with Born charges from a finite field at one k-point. The spectrum is VASP's, of independent electrons on a 3×3×3 mesh, with the empty bands raised by HSE06's shift. Tauc's line is fitted where α is 30,000 to 200,000 per cm, and no gap is given where it ends well below the cells' lowest transitions. The index is at 633 nm, from our DFT code's ε∞, with that spectrum's dispersion.", "check_against_measurements": {"summary": "Against measurements on dense films and bulk glasses of oxides and oxynitrides, this method's mean error, and its root-mean-square error in a change, were: density 1% low and 5% (45 cases); Young's modulus 18% low and 21% (29 cases); index 1% high and 3% (34 cases); dielectric constant κ 3% low and 37% (76 cases); Tauc gap 13% low and 23% (31 cases, and 1 with no value). Over amorphous materials of all sorts, they were 1% high and 2% for 50 bond lengths, and 1% high and 13% for 53 coordination numbers. No formation energy or thermal conductivity was compared. Those cases had ε∞ from VASP's finite field at one k-point, so the index and κ with our DFT code's ε∞ haven't been compared with measurements.", "properties": {"density": {"bar": "met", "least_change_taken_as_resolved": "12%"}, "Young's modulus": {"bar": "missed, with an error in a change of 21% (23% among films), against a bar of 11% and 64% for predicting no change", "least_change_taken_as_resolved": "26%"}, "refractive index": {"bar": "missed, with an error in a change of 4.1% among films, against a bar of 3.5% and 19% for predicting no change", "least_change_taken_as_resolved": "7%"}, "dielectric constant κ": {"bar": "missed, with an error in a change of 37% (45% among films), against a bar of 15% and 90% for predicting no change", "least_change_taken_as_resolved": "57%"}, "mean bond length": {"bar": "missed, with an error in a change of 2.7% among films, against a bar of 2% and 22% for predicting no change", "least_change_taken_as_resolved": "4%"}, "mean coordination number": {"bar": "missed, with an error in a change of 13% (15% among films), against a bar of 10% and 69% for predicting no change", "least_change_taken_as_resolved": "17%"}}}, "atoms_in_the_cell": {"In": 34, "O": 61, "Sn": 2, "W": 2}, "density_g_per_cm3": 6.76, "youngs_modulus_gpa": 107.069, "mean_coordination": 5.605, "mean_bond_length_angstrom": 2.134, "formation_energy_ev_per_atom": -1.796, "static_dielectric_constant": 16.885, "refractive_index": 2.181, "tauc_gap_ev": 2.318, "bulk_modulus_gpa": 100.923, "shear_modulus_gpa": 40.459, "electronic_dielectric_constant": 4.452, "hse06_gap_between_levels_at_gamma_ev": 2.259, "failures": [], "structure_from_the_learned_potential": {"cubic_cell_side_angstrom": 11.077, "positions_angstrom": {"In": [[1.722, 10.701, 2.605], [0.491, 5.301, 9.401], [6.528, 0.98, 5.397], [3.325, 4.001, 4.562], [2.409, 0.722, 10.584], [1.497, 7.619, 4.149], [4.806, 1.15, 2.601], [3.129, 1.119, 6.004], [0.179, 2.868, 0.897], [10.948, 4.932, 3.575], [8.473, 0.959, 2.487], [1.497, 8.227, 10.918], [4.623, 9.02, 4.688], [4.822, 6.208, 6.293], [4.2, 9.04, 1.354], [4.954, 10.122, 7.768], [0.468, 1.846, 8.507], [2.756, 5.989, 1.44], [10.341, 10.851, 0.043], [10.839, 10.324, 5.424], [5.511, 0.565, 10.368], [9.296, 3.073, 6.983], [7.034, 7.364, 3.208], [5.474, 3.557, 0.24], [4.527, 6.563, 9.601], [7.476, 8.975, 10.961], [3.025, 3.596, 8.561], [8.435, 0.022, 8.165], [7.661, 5.964, 8.932], [10.04, 8.238, 8.424], [7.809, 8.515, 6.014], [5.857, 3.338, 7.502], [2.356, 8.344, 7.237], [9.334, 5.727, 0.579]], "O": [[10.699, 6.941, 3.419], [0.638, 0.03, 9.561], [9.093, 9.674, 9.728], [0.852, 0.875, 1.195], [6.775, 3.438, 5.508], [6.223, 9.97, 5.953], [5.108, 5.076, 4.252], [4.298, 7.961, 7.913], [4.161, 1.57, 0.69], [3.252, 7.406, 5.4], [7.966, 2.836, 3.26], [1.465, 0.497, 4.641], [9.687, 6.489, 9.695], [10.056, 4.359, 1.897], [8.817, 10.201, 1.541], [7.695, 5.435, 3.357], [2.438, 1.752, 7.845], [6.642, 10.492, 8.96], [3.878, 10.828, 9.415], [4.091, 2.044, 4.345], [6.88, 1.977, 11.001], [4.246, 5.163, 0.275], [0.687, 2.759, 3.051], [1.703, 2.947, 5.458], [0.72, 8.504, 5.975], [9.417, 1.646, 9.002], [8.487, 8.664, 4.016], [5.743, 5.525, 8.089], [2.465, 10.021, 0.698], [3.991, 4.229, 6.599], [8.527, 7.188, 7.41], [10.147, 3.6, 5.062], [10.003, 0.84, 4.027], [3.769, 10.418, 3.163], [6.612, 0.502, 3.408], [0.262, 9.498, 3.488], [10.846, 1.312, 6.465], [11.064, 3.863, 7.873], [4.885, 2.973, 9.332], [8.072, 1.397, 6.645], [5.903, 10.076, 0.681], [8.386, 7.478, 1.42], [10.2, 3.986, 10.465], [9.393, 9.74, 6.861], [2.012, 5.25, 3.448], [5.575, 3.336, 2.393], [6.202, 7.403, 5.277], [10.879, 8.884, 0.748], [6.542, 7.356, 10.063], [2.469, 7.859, 2.353], [5.236, 8.117, 2.868], [0.985, 8.026, 8.846], [3.495, 7.652, 11.001], [9.421, 1.695, 0.693], [3.418, 10.081, 6.268], [7.535, 4.653, 10.915], [5.141, 1.338, 6.898], [2.539, 5.558, 8.837], [0.957, 6.116, 0.288], [7.86, 3.818, 8.339], [1.621, 2.752, 10.268]], "Sn": [[8.493, 2.925, 10.279], [9.832, 8.599, 2.46]], "W": [[0.245, 2.12, 4.696], [6.681, 4.004, 3.742]]}}, "structure_relaxed_by_dft": {"cubic_cell_side_angstrom": 11.045, "positions_angstrom": {"In": [[1.713, 10.632, 2.578], [0.497, 5.292, 9.361], [6.501, 0.975, 5.374], [3.311, 3.992, 4.554], [2.403, 0.723, 10.539], [1.474, 7.571, 4.145], [4.789, 1.153, 2.583], [3.125, 1.123, 6.0], [0.198, 2.871, 0.895], [10.876, 4.916, 3.59], [8.421, 0.956, 2.452], [1.484, 8.213, 10.867], [4.596, 8.986, 4.659], [4.806, 6.192, 6.292], [4.196, 9.029, 1.337], [4.947, 10.084, 7.741], [0.463, 1.845, 8.469], [2.74, 5.993, 1.448], [10.312, 10.825, 0.028], [10.794, 10.282, 5.408], [5.485, 0.592, 10.322], [9.259, 3.075, 6.941], [7.0, 7.329, 3.181], [5.484, 3.566, 0.258], [4.521, 6.55, 9.582], [7.452, 8.971, 10.926], [3.027, 3.586, 8.56], [8.412, 0.021, 8.143], [7.646, 5.946, 8.912], [10.01, 8.212, 8.374], [7.774, 8.483, 5.987], [5.848, 3.321, 7.492], [2.353, 8.322, 7.213], [9.334, 5.726, 0.58]], "O": [[10.635, 6.924, 3.414], [0.645, 0.013, 9.509], [9.079, 9.638, 9.686], [0.854, 0.874, 1.184], [6.774, 3.448, 5.518], [6.196, 9.94, 5.931], [5.101, 5.059, 4.228], [4.302, 7.933, 7.886], [4.126, 1.585, 0.683], [3.229, 7.375, 5.388], [7.949, 2.816, 3.257], [1.47, 0.488, 4.606], [9.661, 6.487, 9.662], [10.032, 4.342, 1.891], [8.77, 10.169, 1.51], [7.719, 5.423, 3.395], [2.44, 1.742, 7.843], [6.627, 10.457, 8.95], [3.865, 10.778, 9.381], [4.112, 2.04, 4.347], [6.878, 1.957, 11.0], [4.23, 5.151, 0.292], [0.718, 2.765, 3.036], [1.713, 2.927, 5.451], [0.697, 8.464, 5.972], [9.397, 1.636, 8.983], [8.439, 8.657, 3.994], [5.73, 5.496, 8.083], [2.457, 9.993, 0.676], [3.98, 4.21, 6.59], [8.496, 7.143, 7.364], [10.116, 3.567, 5.04], [9.967, 0.84, 3.994], [3.764, 10.388, 3.155], [6.583, 0.478, 3.392], [0.24, 9.471, 3.485], [10.822, 1.294, 6.441], [11.034, 3.869, 7.828], [4.89, 2.939, 9.331], [8.047, 1.388, 6.622], [5.884, 10.08, 0.683], [8.353, 7.449, 1.413], [10.18, 3.982, 10.426], [9.352, 9.704, 6.832], [1.986, 5.263, 3.461], [5.572, 3.318, 2.386], [6.169, 7.376, 5.251], [10.853, 8.869, 0.76], [6.525, 7.349, 10.032], [2.438, 7.866, 2.356], [5.189, 8.047, 2.838], [0.982, 7.982, 8.804], [3.479, 7.63, 10.972], [9.407, 1.701, 0.69], [3.392, 10.048, 6.251], [7.515, 4.646, 10.899], [5.135, 1.326, 6.899], [2.546, 5.556, 8.806], [0.942, 6.098, 0.291], [7.846, 3.8, 8.33], [1.622, 2.767, 10.233]], "Sn": [[8.477, 2.92, 10.258], [9.785, 8.579, 2.45]], "W": [[0.259, 2.08, 4.658], [6.673, 4.0, 3.749]]}}, "run_times": ["r²SCAN response to a field in our DFT code, 4 runs (99 to 101 atoms): 28 to 35 s each on one H100."]}